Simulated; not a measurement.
{"formula": "FeNi6Pt", "space_group": "P-6m2", "property": "band gap", "method": {"name": "HSE06, without phonons or spin–orbit coupling", "program": "dft", "known_error": "In our tests HSE06 closed several narrow gaps, of up to 0.3 eV, and an optical one of 0.75 eV. A zero can also be false where the real crystal has a lower symmetry."}, "notes": ["The remaining notes are on the crystal's structure and ground state.", "r²SCAN puts the magnetic metals Cr, Fe and Co too low in energy beside many of their compounds, so one that has been made can seem unstable, most of all where that element is among its competing phases.", "r²SCAN can give a metal moments that are too large, or that the real one lacks, and can choose the wrong order."], "values": {"band_gap_eV": 0.0}, "structure": {"cell": {"a": 5.059, "c": 4.116}, "sites": [["Fe", "1a", 0, 0, 0], ["Ni", "3j", 0.5027, 0.4973, 0], ["Ni", "3k", 0.8306, 0.1694, 0.5], ["Pt", "1d", "1/3", "2/3", 0.5]], "relaxed_in": "r²SCAN", "starting_structure": "a calculated one from the Alexandria database"}, "ground_state": {"method": "r²SCAN", "program": "dft", "energy_above_hull_meV_per_atom": 61, "band_gap_eV": 0.0, "band_gap_with_spin_orbit_eV": 0.0, "magnetic_order": "ferromagnetic"}, "notes_on_the_results": {"notes": ["Neither spin has a gap at the Fermi level in HSE06."]}, "run_times": {"this_property": ["HSE06 single point with band energies (8 atoms, 189 k-points, bands at 12 k-points, spin-polarised): 2.6 min on 16 vCPUs (Intel Xeon).", "HSE06 single point (8 atoms, 189 k-points, spin-polarised): 48 s on 16 vCPUs (Intel Xeon).", "Together these used 55 vCPU-minutes."]}}